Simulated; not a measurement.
{"formula": "SrCaCuSi3", "space_group": "Fmmm", "property": "Bader charges", "method": {"name": "r²SCAN, with Bader's analysis of the density", "program": "our DFT code", "known_error": "In our tests on over 100 crystals, our DFT code's and VASP's mean charges of an element differed by 0.01 e in the median, and by about 0.3 e at most, in perchlorates, where our DFT code's match a calculation with all the electrons."}, "notes": ["Sites are numbered by element in the order of the structure's list, and are given only where an element's atoms differ by 0.05 e or more.", "A Bader charge is not an oxidation state: in a salt it's usually smaller, and in an alloy it also counts how the atoms share the space.", "Our own script averages the atoms' charges, and gives any maximum of the density on a bond between two like atoms of a non-metal or metalloid to those atoms.", "Electrons between the atoms, as in an electride, count as an atom's unless the density has a maximum there."], "values": {"mean_charges_e": {"Sr": 1.37, "Ca": 1.41, "Cu": -0.54, "Si": -0.75}, "charges_of_unlike_sites_e": {"Si1": -0.81, "Si2": -0.71}, "mean_basin_volumes_Å3": {"Sr": 18.7, "Ca": 14.6, "Cu": 19.9, "Si": 25.2}}, "structure": {"cell": {"a": 8.102, "b": 9.012, "c": 14.104}, "sites": [["Sr", "8f", 0.25, 0.25, 0.25], ["Ca", "8h", 0, 0.2442, 0], ["Cu", "8i", 0, 0, 0.3339], ["Si", "8i", 0, 0, 0.1657], ["Si", "16n", 0.245, 0, 0.4174]], "relaxed_in": "r²SCAN", "starting_structure": "a calculated one from the Open Quantum Materials Database"}, "ground_state": {"method": "r²SCAN", "program": "our DFT code", "energy_above_hull_meV_per_atom": 14, "magnetic_order": "none"}, "notes_on_the_results": {"notes": ["The remaining notes are on the crystal's structure and ground state.", "Another structure of this formula, one from OQMD in space group Fmmm too but with its atoms arranged differently, lies 10 meV per atom below the crystal."]}, "run_times": {"this_property": ["Our DFT code, r²SCAN single point with Bader charges (12 atoms, 360 k-points): 11 s on 16 vCPUs (AMD EPYC)."]}}